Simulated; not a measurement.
{"formula": "Fe3Al", "space_group": "P4/mmm", "property": "orbital make-up of the electronic states", "method": {"name": "r²SCAN, with Löwdin's projections of the states", "program": "our DFT code", "known_error": "In our tests on 61 crystals, our DFT code and VASP agreed within 0.05 eV on a centre and 1 point on a share nine times in ten, but another choice of orbitals often changes a share by 10 to 60% of itself, and typically moves a centre by 0.1 eV, or by 0.3 for an early metal's d and 0.7 for a metal's p."}, "notes": ["Our DFT code projects the states on free atoms' orbitals, made orthogonal by Löwdin's method, and our own script averages over energy, so counts and shares are approximate.", "A shell's centre is the mean energy of the middle 80% of its filled states, over all its element's atoms, and its marks are the means around their 10% and 90% points. Its count includes its share of the bonds, so a formally empty shell has one too.", "Energies are from the Fermi level, and states are counted down to −12 eV, or −17 for Al 3p. A shell may have gaps between its marks, so its centre is a mean and needn't be a level. Weight in a distant band can pull a mark far out, and the centre too.", "Densities of states are of both spins, and are converged to about 5%, except beside narrow peaks and in dips. Those at the Fermi level are averaged over about 0.1 eV, so beside a steep edge they take in its tail.", "The rest of the states lies in shells that aren't named, such as most elements' outer s, or in no orbital, as between the atoms. Most metals' empty p shells aren't projected on, so their neighbours' counts and shares take in part of that weight.", "The remaining notes are on the crystal's structure and ground state.", "r²SCAN puts the magnetic metals Cr, Fe and Co too low in energy beside many of their compounds, so one that has been made can seem unstable, most of all where that element is among its competing phases.", "r²SCAN can give a metal moments that are too large, or that the real one lacks, and can choose the wrong order."], "caution": "The crystal's structure or ground state is in some doubt; see the notes after the results.", "structure": {"cell": {"a": 3.02, "c": 5.355}, "sites": [["Fe", "1a", 0, 0, 0], ["Fe", "2h", 0.5, 0.5, 0.2387], ["Al", "1b", 0, 0, 0.5]], "relaxed_in": "r²SCAN", "starting_structure": "a calculated one from the Alexandria database"}, "values": {"filled_shells": {"Fe 3d": {"electrons_per_atom": 6.8, "centre_eV": -2.59, "lower_mark_eV": -4.6, "upper_mark_eV": -0.9}, "Al 3p": {"electrons_per_atom": 2.6, "centre_eV": -3.93, "lower_mark_eV": -7.4, "upper_mark_eV": -1.1}}, "states_at_the_fermi_level_per_eV_per_atom": 0.46, "mean_states_per_eV_per_atom_in_ranges_from_the_fermi_level": {"−1.5 to 0 eV": 0.93, "−0.3 to 0 eV": 0.47, "0 to 0.3 eV": 0.44, "0 to 1.5 eV": 0.58}, "shares_at_the_fermi_level_percent": {"Fe 3d": 75, "Al 3p": 10, "the rest": 15}, "states_at_the_fermi_level_per_eV_per_atom_of_its_element": {"Fe 3d": 0.46, "Al 3p": 0.18}}, "ground_state": {"method": "r²SCAN", "program": "our DFT code", "energy_above_hull_meV_per_atom": 49, "magnetic_order": "ferromagnetic"}, "notes_on_the_results": {"notes": ["Within 1.5 eV of the Fermi level the density of states, per eV and atom and averaged over about 0.1 eV, is highest (1.71) at −1.30 eV. Within 1.5 eV of the Fermi level it is lowest (0.42) at +0.25 eV.", "The remaining notes are on the crystal's structure and ground state.", "The crystal lies 49 meV per atom above another structure of this formula, one from our own calculations in space group R-3m."]}, "run_times": {"this_property": ["Our DFT code, r²SCAN single point with density of states (4 atoms, 1,008 k-points, 5,808-point k-mesh for the density of states, spin-polarised): 53 s on 4 vCPUs (Intel Xeon)."]}}